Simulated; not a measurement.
{"formula": "K2Co2PaO6", "space_group": "P1", "property": "refractive index and optical absorption", "method": {"name": "r²SCAN+U by independent particles, moved to HSE06's gap, without excitons, local fields, phonons or spin–orbit coupling", "program": "dft", "known_error": "We have no test on magnets, and in our tests on 54 other crystals with direct gaps over 1.2 eV, it missed the refractive index measured below the gap by 3% on average."}, "notes": ["In a magnet one shift for all transitions is crude, and those within an ion's own shell, which colour many such crystals, are missing. If p, d or f levels of Pa form a band edge, spin–orbit coupling mixes them, which can brighten a weak or forbidden transition, though not one that parity forbids. r²SCAN+U misplaces the f levels of Pa, so the transitions from or to them are unreliable.", "The onsets share the error of HSE06's gap. In our tests on 44 magnetic insulators of 3d metals, HSE06 missed the measured gap, mostly an edge of absorption, by 0.7 eV on average, and was usually too wide.", "Coordinates of k are in the reciprocal axes of the conventional cell.", "The remaining notes are on the crystal's structure and ground state.", "Few compounds of Pa have been made, so a missing competing phase is likelier than usual.", "In our tests on oxides, the gap in r²SCAN with a U missed measured ones by 0.5 eV on average, and was about as often too wide as too narrow.", "r²SCAN+U can choose the wrong magnetic order, or give one to a crystal that really has none.", "With a U, an order of the d orbitals can distort a crystal far more than it really does."], "structure": {"cell": {"a": 5.934, "b": 6.003, "c": 6.812, "alpha": 90.35, "beta": 115.74, "gamma": 119.28}, "sites": [["K", "1a", 0, 0, 0], ["K", "1a", 0.179, 0.5881, 0.7608], ["Co", "1a", 0.4133, 0.2062, 0.6169], ["Co", "1a", 0.7653, 0.3727, 0.1516], ["Pa", "1a", 0.5853, 0.7895, 0.3712], ["O", "1a", 0.0728, 0.0953, 0.6113], ["O", "1a", 0.127, 0.4997, 0.1589], ["O", "1a", 0.5167, 0.9761, 0.6077], ["O", "1a", 0.5267, 0.0327, 0.1495], ["O", "1a", 0.6323, 0.5356, 0.6091], ["O", "1a", 0.687, 0.6369, 0.165]], "relaxed_in": "r²SCAN+U (U = 2.3 eV on Co)", "starting_structure": "a calculated one from the Alexandria database"}, "values": {"refractive_index_at_long_wavelengths": 1.94, "electronic_permittivity": 3.78, "refractive_index_at_589_nm": 2.03, "refractive_index_at_589_nm_by_polarisation": {"perpendicular to the ab plane": 1.89, "along b": 2.1, "at 31° from a": 2.1}, "birefringence_at_long_wavelengths": 0.167, "birefringence_at_589_nm": 0.211, "abbe_number": null, "onset_of_direct_absorption_at_1_per_μm_eV": 2.92, "onset_above_band_gap_eV": 0.63, "onset_of_direct_absorption_at_10_per_μm_eV": 3.36, "direct_absorption_at_589_nm_per_μm": 0, "efficiency_of_an_ideal_solar_cell_0.5_μm_thick_by_direct_absorption_percent": 4.1}, "ground_state": {"method": "r²SCAN+U", "program": "dft", "energy_above_hull_meV_per_atom": 131, "magnetic_order": "ferrimagnetic"}, "notes_on_the_results": {"notes": ["Every transition is moved up by 1.04 eV, which makes the least direct gap 2.90 eV, as in HSE06. The band gap in HSE06 is 2.29 eV, and without a phonon or the flip of a spin nothing is absorbed between the two.", "The transition across r²SCAN+U's least direct gap, at a point near k = (−0.59, 0.31, 0.64), is weak: its Kane energy 2|p|²/m is 0.02 eV, as a mean over polarisations. No transition at that point up to 3.0 eV higher has a mean Kane energy of 1 eV.", "The polarisations' onsets lie close together: their spread, from where one reaches 1 per μm to where all do, is 0.05 eV.", "Up to 10 eV, the mean ε₂, smoothed by 0.1 eV, has 7 peaks, of which the lowest in energy and the most prominent are 1.4 at 3.4 eV, 3.1 at 5.2 eV, 3.1 at 5.7 eV and 3.0 at 8.5 eV.", "The mean index rises by 0.0894 from 656 to 486 nm, for an Abbe number of 11.6, which doesn't count, since with the flip of a spin the crystal could absorb some of that light across its band gap.", "Sunlight (AM1.5G) offers 9.1 mA/cm² above the band gap of 2.29 eV, of which a film 500 nm thick on a mirror, with no reflection at its front, absorbs 2.3 by direct transitions. With only the radiative loss of a perfect absorber with that gap, a film's efficiency would be 4.1%.", "The remaining notes are on the crystal's structure and ground state.", "The crystal's relaxation began in space group R-3m with 11 atoms in the primitive cell, and didn't keep that symmetry."]}, "run_times": {"this_property": ["HSE06 single point with band energies (11 atoms, 48 k-points, bands at 7 k-points, spin-polarised): 7.4 min on 16 vCPUs (Intel Xeon).", "r²SCAN+U single point with independent-particle optics, 2 runs (11 atoms, 240 k-points, spin-polarised): 75 s (1 k-point for the optics, 40 empty bands) and 11 min (60 empty bands, k·p interpolation between the k-points) on 16 vCPUs (AMD EPYC).", "Together these used 5.3 vCPU-hours."]}}